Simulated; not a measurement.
{"formula": "La2NiRuO6", "space_group": "P2_1/c", "property": "a calculation that gave no result", "of": {"calculation": "a search for hops corrected by DFT", "settings": {"ion": "O", "by": "vacancy", "directions": 1}}, "method": {"name": "a search for hops corrected by DFT, for the crystal as relaxed in r²SCAN+U (U = 2.4 eV on Ni)", "program": "UPET 0.3.1, and the DFT code"}, "notes": ["The remaining notes are on the crystal's structure and ground state.", "r²SCAN+U can choose the wrong magnetic order, or give one to a crystal that really has none."], "caution": "The crystal's structure or ground state is in some doubt; see the notes after the results.", "structure": {"cell": {"a": 5.594, "b": 5.587, "c": 9.653, "beta": 125.23}, "sites": [["La", "4e", 0.2595, 0.0514, 0.7511], ["Ni", "2a", 0, 0, 0], ["Ru", "2d", 0.5, 0, 0.5], ["O", "4e", 0.1688, 0.0083, 0.2534], ["O", "4e", 0.2498, 0.6993, 0.0412], ["O", "4e", 0.3441, 0.2113, 0.0482]], "relaxed_in": "r²SCAN+U (U = 2.4 eV on Ni)", "starting_structure": "a measured one from the Crystallography Open Database"}, "ground_state": {"method": "r²SCAN+U", "program": "dft", "energy_above_hull_meV_per_atom": 0, "magnetic_order": "ferrimagnetic"}, "notes_on_the_results": {"notes": ["No barrier is given for O by vacancies, since two of the vacancy's supercells ended in different magnetic states, with net moments of 2.0 and 0.0 μB. The search ran in the learned potential PET-OMat, in a supercell of 80 atoms that repeats every 11.2 Å, with the crystal's lattice held. The vacancy is made by removing O²⁻, against a uniform background charge. The crystal's gap is too narrow to tell whether the vacancy keeps that charge, or passes some of it to the bands. As the potential relaxes it, without DFT, the vacancy is lowest at O2. It is 0.02 eV higher at O1 and 0.03 eV higher at O3. In r²SCAN+U, with the potential's correction for the cell's size, O2 is the lowest, and O3 is 0.03 eV higher and O1 is 0.05 eV higher. Energies are counted from the vacancy's lowest form, and the potential's values, with the same correction for the cell's size, are in brackets. Those values and all of the potential's other figures below come from structures that the potential relaxed and DFT didn't. The vacancy's hops calculated in r²SCAN+U are one from O2 to O3, of 2.90 Å, with its saddle at 1.43 eV (1.21); one from O2 to O1, of 2.92 Å, at 1.50 eV (1.30); one from O3 to O1, of 2.90 Å along ⟨1 1 −1⟩, at 1.53 eV (1.30); one from O2 to O3, of 2.95 Å, at 1.61 eV (1.38); one from O2 to O1, of 2.91 Å, at 1.71 eV (1.40). The potential's own energies, on structures that it relaxed and DFT didn't, give 1.21 eV. Taken as they stand, DFT's give a path along b at 1.43 eV, which includes +0.01 eV for the cell's size, from structures that the potential relaxed and DFT didn't. That figure fails a check, so it may be far off, and doesn't count as a value. The path also needs 1 other kind of hop, with a lower saddle, which only the potential calculated. In the supercell the potential has 1.21 eV for the saddle that limits its own easiest path, and on the same structures, with no atom moved, a second potential, MACE-MPA-0, has 1.31 eV.", "The remaining notes are on the crystal's structure and ground state.", "Against the structure on which the magnetic orders were first compared, the lowest one's relaxation shifts atoms by up to 0.05 Å.", "The crystal has moments on Ru, which has no U, and in our tests on such compounds so narrow a gap in r²SCAN+U was typically a seventh of HSE06's.", "The ground state leaves out spin–orbit coupling, which is strong on Ru, and can change or remove the moments, and with them the order and any gap."]}, "run_times": {"this_calculation": ["The learned potential PET-OMat, relaxations and nudged elastic bands for a vacancy's hops, then single points of the smaller cell in MACE-MPA-0 (79 atoms, at least 15 paths, minima and saddles relaxed again with 319 atoms): 18 min on 16 vCPUs (AMD EPYC).", "The learned potential PET-OMat, finite-difference Hessian to precondition DFT's steps, 8 runs (79 atoms): 68 to 89 s each on 4 vCPUs (AMD EPYC), summing to 10 min.", "r²SCAN+U single point, 42 runs (79 atoms, 9 k-points, spin-polarised, charged cell): 75 s to 1.9 min each on 16 vCPUs (AMD EPYC), summing to 63 min.", "Together these used 22 vCPU-hours."]}}